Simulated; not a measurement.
{"formula": "C20H36N4O10", "space_group": "P-1", "property": "refractive index and optical absorption", "method": {"name": "r²SCAN+rVV10 by independent particles, moved to HSE06's gap, without excitons, local fields, phonons or spin–orbit coupling", "program": "dft", "known_error": "In our tests on 54 crystals with direct gaps over 1.2 eV, it missed the refractive index measured below the gap by 3% on average, while Abbe numbers were about a quarter too high, and absorption near the edge was often only half the measured."}, "notes": ["Local fields would lower the index and the absorption most for light polarised perpendicular to its chains.", "The onsets share the error of HSE06's gap. In our tests on 19 crystals other than halides to which it gave over 6 eV, HSE06 missed the measured gap, mostly an edge of absorption, by 0.65 eV on average, and was usually too narrow.", "Coordinates of k are in the reciprocal axes of the conventional cell.", "The remaining notes are on the crystal's structure and ground state.", "The gap in r²SCAN+rVV10 is typically 20 to 30% too narrow, by our tests."], "values": {"refractive_index_at_long_wavelengths": 1.61, "electronic_permittivity": 2.6, "refractive_index_at_589_nm": 1.63, "refractive_index_at_589_nm_by_polarisation": {"at 48° from a": 1.5, "at 46° from c": 1.65, "at 39° from b": 1.73}, "birefringence_at_long_wavelengths": 0.222, "birefringence_at_589_nm": 0.236, "abbe_number": 49, "onset_of_direct_absorption_at_1_per_μm_eV": 6.1, "onset_above_band_gap_eV": 0.07, "onset_of_direct_absorption_at_10_per_μm_eV": 6.12, "direct_absorption_at_589_nm_per_μm": 0, "efficiency_of_an_ideal_solar_cell_0.5_μm_thick_by_direct_absorption_percent": 0.0}, "structure": {"cell": {"a": 4.744, "b": 7.971, "c": 16.291, "alpha": 96.8, "beta": 96.04, "gamma": 107.94}, "sites": [["C", "2i", 0.0657, 0.4412, 0.4732], ["C", "2i", 0.1321, 0.5091, 0.3918], ["C", "2i", 0.1988, 0.6861, 0.134], ["C", "2i", 0.2014, 0.0745, 0.691], ["C", "2i", 0.2358, 0.8836, 0.8836], ["C", "2i", 0.244, 0.9775, 0.7606], ["C", "2i", 0.2755, 0.4052, 0.3358], ["C", "2i", 0.3622, 0.5635, 0.102], ["C", "2i", 0.3784, 0.7938, 0.8361], ["C", "2i", 0.4344, 0.5728, 0.0141], ["H", "2i", -0.036, 0.0547, 0.6731], ["H", "2i", 0.0726, 0.487, 0.6451], ["H", "2i", 0.0396, 0.0826, 0.8556], ["H", "2i", 0.0903, 0.6959, 0.5398], ["H", "2i", 0.1902, 0.8784, 0.9469], ["H", "2i", 0.2001, 0.5736, 0.2365], ["H", "2i", 0.2709, 0.4357, 0.5085], ["H", "2i", 0.2223, 0.4282, 0.1069], ["H", "2i", 0.3159, 0.218, 0.7089], ["H", "2i", 0.2314, 0.5581, 0.9714], ["H", "2i", 0.2846, 0.6475, 0.4049], ["H", "2i", 0.3307, 0.1834, 0.4537], ["H", "2i", 0.2712, 0.9995, 0.483], ["H", "2i", 0.2881, 0.0272, 0.6369], ["H", "2i", 0.4068, 0.2959, 0.9887], ["H", "2i", 0.4768, 0.6927, 0.8475], ["H", "2i", 0.4341, 0.4102, 0.8531], ["H", "2i", 0.4769, 0.8056, 0.7112], ["O", "2i", 0.1233, 0.6728, 0.2084], ["O", "2i", 0.1343, 0.7925, 0.0925], ["O", "2i", 0.3397, 0.1261, 0.5033], ["O", "2i", 0.3123, 0.4483, 0.2639], ["O", "2i", 0.3598, 0.282, 0.3602], ["N", "2i", 0.154, -0.0036, 0.8353], ["N", "2i", 0.3813, 0.8541, 0.7606]], "relaxed_in": "r²SCAN+rVV10", "starting_structure": "a measured one from the Crystallography Open Database"}, "ground_state": {"method": "r²SCAN+rVV10", "program": "dft", "energy_above_hull_meV_per_atom": 108, "magnetic_order": "none"}, "notes_on_the_results": {"notes": ["Every transition is moved up by 0.96 eV, which makes the least direct gap 6.10 eV, as in HSE06. The band gap in HSE06 is 6.03 eV, and without phonons nothing is absorbed between the two.", "The transition across r²SCAN+rVV10's least direct gap, at the zone-boundary point k = (0.5, 0, 0), is forbidden or nearly so: its Kane energy 2|p|²/m is under 0.01 eV. The first transition at that point whose mean Kane energy is 1 eV or more lies 0.05 eV higher. But absorption is strong just above that gap, so the transition across the least direct gap doesn't describe the edge.", "The polarisations' onsets lie close together: their spread, from where one reaches 1 per μm to where all do, is 0.05 eV.", "Up to 13 eV, the mean ε₂, smoothed by 0.1 eV, has peaks of 2.0 at 6.2 eV, 1.1 at 6.9 eV, 2.2 at 8.0 eV and 1.7 at 9.1 eV."]}, "run_times": {"this_property": ["HSE06 single point with band energies (70 atoms, 12 k-points, bands at 6 k-points): 22 s on 16 vCPUs (AMD EPYC).", "r²SCAN+rVV10 single point with independent-particle optics (70 atoms, 30 k-points, 250 bands, k·p interpolation between the k-points): 62 s on 16 vCPUs (Intel Xeon).", "r²SCAN+rVV10 single point with independent-particle optics (70 atoms, 30 k-points, 1 k-point for the optics, 106 empty bands): 43 s on 16 vCPUs (Intel Xeon).", "Together these used 34 vCPU-minutes."]}}